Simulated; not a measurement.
{"formula": "Tl2Sr3O6", "space_group": "Pbam", "property": "band gap", "method": {"name": "HSE06, without phonons or spin–orbit coupling, but for the values that name the coupling", "program": "dft", "known_error": "In our tests on 150 semiconductors to which it gave 1 to 4 eV, HSE06 missed the measured gap by 0.3 eV on average, and was up to about 1 eV too narrow in ionic ones."}, "notes": ["The change that spin–orbit coupling makes to the gap is from HSE06 made self-consistent with it."], "structure": {"cell": {"a": 11.902, "b": 16.974, "c": 3.487}, "sites": [["Tl", "4g", 0.0915, 0.1458, 0], ["Tl", "4g", 0.1321, 0.5417, 0], ["Sr", "4h", 0.0948, 0.3524, 0.5], ["Sr", "4h", 0.1335, 0.9574, 0.5], ["Sr", "4h", 0.1754, 0.7259, 0.5], ["O", "2a", 0, 0, 0], ["O", "2d", 0, 0.5, 0.5], ["O", "4g", 0.0628, 0.6533, 0], ["O", "4g", 0.1846, 0.2601, 0], ["O", "4g", 0.2122, 0.4337, 0], ["O", "4h", 0.0254, 0.8295, 0.5], ["O", "4h", 0.2123, 0.0957, 0.5]], "relaxed_in": "r²SCAN", "starting_structure": "a calculated one from the Materials Project"}, "values": {"band_gap_eV": 1.83, "gap_type": "direct", "valence_top_at": "Γ", "conduction_bottom_at": "Γ", "least_direct_gap_eV": 1.83, "band_gap_with_spin_orbit_eV": 1.82, "least_direct_gap_with_spin_orbit_eV": 1.82}, "ground_state": {"method": "r²SCAN", "program": "dft", "energy_above_hull_meV_per_atom": 5, "band_gap_eV": 1.12, "band_gap_with_spin_orbit_eV": 1.11, "magnetic_order": "none"}, "run_times": {"this_property": ["HSE06 single point with band energies, 2 runs (44 atoms, 10 k-points): 31 s (bands at 1 k-point) and 39 s (bands at 9 k-points) on 32 vCPUs (AMD EPYC).", "HSE06+SOC single point with band energies (44 atoms, 10 k-points, bands at 1 k-point): 2.5 min on 32 vCPUs (AMD EPYC).", "Together these used 2.0 vCPU-hours."]}}